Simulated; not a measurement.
{"series": "Scattering at the faces of CuAl2 (θ phase), flat and bare", "what_changes": "the face", "about": "These values are gathered from the members' own records, and the series may have further members that aren't given here. A pair of members is compared in the methods that have both. The methods disagree on it if two put it in opposite orders, each by more than any stated margin, and it's otherwise too close to tell if one is within that margin. Signs are counted likewise. A percentage is null where the mean size is within the margin. Agreement between methods doesn't show that they're right.", "quantities": [{"quantity": "drift_lost", "methods_and_checks": ["Plane-wave PAW DFT in the DFT code gave the probabilities with which the face reflects each Bloch state at the Fermi level of a half-infinite crystal into each other one. Boltzmann's equation then gave what that costs a current along the face, with the crystal's own band velocities and one mean free path for all states. Nothing is fitted. Each face is flat, and was relaxed in r²SCAN in its smallest repeat. All methods share those structures. Faces and their endings were chosen by their geometry, and not by their energies. drift_lost is 0 for a face that keeps every electron's velocity along it, and 1 for a diffuse one, and it passes 1 where electrons are turned back. One minus it is the specularity that gives a thick film the same resistivity under Fuchs' boundary condition on this crystal's own Fermi surface. That isn't the one that the free-electron formula would fit, nor the share that keeps its wavevector. The added resistivity times the thickness is for one such face on a film that is much thicker than the mean free path, and doesn't depend on that path. Both are means over the current's directions in the face, unless one is named. A point defect's cross-section is the rise in drift_lost over the flat bare face's, times the area for each defect. The atoms are frozen. Left out are roughness on scales beyond the cell, any conduction by surface states or by a covering layer itself, collisions while an electron lingers at the face, and a thin film's own quantised bands. This method missed its lab check. The main method differed from 14 measured rises in resistivity of thin single-crystal films, of 6 elemental metals, by a factor of 1.8 on average (all too low), with a guessed roughness or cover and the other face diffuse. In the one magnet it was over fourfold too low. It differed from 12 measured effects of covering or roughening a face by a factor of 2.0 on average, and on differences between one metal's covers did hardly better than predicting none. Nearly all of those measurements are from one laboratory. No compound has a firm check. Earlier calculations of scattering at faces missed too. For adsorbates in eight small cells, a cutoff of 570 eV, a thicker slab and a denser self-consistent mesh each moved drift_lost by at most 1.5%, four times the summed k-points by at most 3% (but one bare face's by 7%), and a deeper and finer relaxation by at most 6%. Cells 1.5 times as wide moved it by at most 3% for four rough faces and by +13% for an oxidised one, and raised four lone adsorbates' cross-sections by 0 to 23%. A smearing of 0.2 eV can itself change a face's reflections. Quantum wave packets, in tight-binding models fitted to DFT, were run on wide unrelaxed films 4 to 10 nm thick, with a lifetime of 15 fs. Their rise over the bulk's resistivity was the following multiple of this model's for the same finite film: 1.07 to 1.4 for rough Cu(111) and Cu(100), 1.4 to 1.6 for rough Rh(111), 1.6 to 2.4 for rough Mo(100), 0.8 to 0.9 for flat Cu(111), 1.2 to 1.3 for flat Rh(111), and 1.6 to 1.9 for flat Mo(100). On flat Cu(100) they gave a rise of 2 to 4%, where this model gives under 0.5%."], "members": [{"member": "CuAl2(110), ending in Al that lies 0.77 Å above the next layer, of Cu", "r²SCAN": 0.248, "PBEsol": 0.242, "LAK": 0.241}, {"member": "CuAl2(110), ending in Al that lies 1.35 Å above the next layer, of Al (cut 1)", "r²SCAN": 0.391, "PBEsol": 0.376, "LAK": 0.396}, {"member": "CuAl2(101), ending in Al that lies 0.34 Å above the next layer, of Cu", "r²SCAN": 0.946, "PBEsol": 0.959, "LAK": 0.942}, {"member": "CuAl2(101), ending in Al that lies 1.19 Å above the next layer, of Al", "r²SCAN": 0.957, "PBEsol": 0.965, "LAK": 0.953}, {"member": "CuAl2(100), ending in Al that lies 1.09 Å above the next layer, of Al", "note": "In this cell the flat bare face is unreconstructed, though in a wider one it reconstructs, and its drift_lost in r²SCAN is then 0.47 at the Fermi level.", "r²SCAN": 0.342, "PBEsol": 0.343, "LAK": 0.334}, {"member": "CuAl2(100), ending in Cu", "r²SCAN": 0.441, "PBEsol": 0.422, "LAK": 0.432}, {"member": "CuAl2(001), ending in Al", "r²SCAN": 0.18, "PBEsol": 0.176, "LAK": 0.179}, {"member": "CuAl2(001), ending in Cu", "r²SCAN": 0.192, "PBEsol": 0.208, "LAK": 0.191}, {"member": "CuAl2(211), ending in Cu that lies 0.21 Å above the next layer, of Al", "r²SCAN": 0.863, "PBEsol": 0.851, "LAK": 0.869}], "agreement": {"margin": 0.02, "all methods": {"on_each_member's_sign": {"agree": 9, "disagree": 0}, "on_each_pair's_order": {"agree": 34, "disagree": 0, "too_close_to_tell": 2}}, "PBEsol against r²SCAN": {"on_each_member's_sign": {"agree": 9, "disagree": 0}, "on_each_pair's_order": {"agree": 34, "disagree": 0, "too_close_to_tell": 2}, "mean_difference": -0.002, "mean_absolute_difference_as_percent_of_the_mean_size": 2.1, "mean_absolute_difference_in_changes_between_members_as_percent_of_their_mean_size": 4.0}, "LAK against r²SCAN": {"on_each_member's_sign": {"agree": 9, "disagree": 0}, "on_each_pair's_order": {"agree": 34, "disagree": 0, "too_close_to_tell": 2}, "mean_difference": -0.00256, "mean_absolute_difference_as_percent_of_the_mean_size": 1.0, "mean_absolute_difference_in_changes_between_members_as_percent_of_their_mean_size": 1.7}}}, {"quantity": "one face's added resistivity times the film's thickness, in µΩ cm nm", "methods_and_checks": ["Plane-wave PAW DFT in the DFT code gave the probabilities with which the face reflects each Bloch state at the Fermi level of a half-infinite crystal into each other one. Boltzmann's equation then gave what that costs a current along the face, with the crystal's own band velocities and one mean free path for all states. Nothing is fitted. Each face is flat, and was relaxed in r²SCAN in its smallest repeat. All methods share those structures. Faces and their endings were chosen by their geometry, and not by their energies. drift_lost is 0 for a face that keeps every electron's velocity along it, and 1 for a diffuse one, and it passes 1 where electrons are turned back. One minus it is the specularity that gives a thick film the same resistivity under Fuchs' boundary condition on this crystal's own Fermi surface. That isn't the one that the free-electron formula would fit, nor the share that keeps its wavevector. The added resistivity times the thickness is for one such face on a film that is much thicker than the mean free path, and doesn't depend on that path. Both are means over the current's directions in the face, unless one is named. A point defect's cross-section is the rise in drift_lost over the flat bare face's, times the area for each defect. The atoms are frozen. Left out are roughness on scales beyond the cell, any conduction by surface states or by a covering layer itself, collisions while an electron lingers at the face, and a thin film's own quantised bands. This method missed its lab check. The main method differed from 14 measured rises in resistivity of thin single-crystal films, of 6 elemental metals, by a factor of 1.8 on average (all too low), with a guessed roughness or cover and the other face diffuse. In the one magnet it was over fourfold too low. It differed from 12 measured effects of covering or roughening a face by a factor of 2.0 on average, and on differences between one metal's covers did hardly better than predicting none. Nearly all of those measurements are from one laboratory. No compound has a firm check. Earlier calculations of scattering at faces missed too. For adsorbates in eight small cells, a cutoff of 570 eV, a thicker slab and a denser self-consistent mesh each moved drift_lost by at most 1.5%, four times the summed k-points by at most 3% (but one bare face's by 7%), and a deeper and finer relaxation by at most 6%. Cells 1.5 times as wide moved it by at most 3% for four rough faces and by +13% for an oxidised one, and raised four lone adsorbates' cross-sections by 0 to 23%. A smearing of 0.2 eV can itself change a face's reflections. Quantum wave packets, in tight-binding models fitted to DFT, were run on wide unrelaxed films 4 to 10 nm thick, with a lifetime of 15 fs. Their rise over the bulk's resistivity was the following multiple of this model's for the same finite film: 1.07 to 1.4 for rough Cu(111) and Cu(100), 1.4 to 1.6 for rough Rh(111), 1.6 to 2.4 for rough Mo(100), 0.8 to 0.9 for flat Cu(111), 1.2 to 1.3 for flat Rh(111), and 1.6 to 1.9 for flat Mo(100). On flat Cu(100) they gave a rise of 2 to 4%, where this model gives under 0.5%."], "members": [{"member": "CuAl2(110), ending in Al that lies 0.77 Å above the next layer, of Cu", "r²SCAN": 3.25, "PBEsol": 3.02, "LAK": 3.24}, {"member": "CuAl2(110), ending in Al that lies 1.35 Å above the next layer, of Al (cut 1)", "r²SCAN": 5.12, "PBEsol": 4.69, "LAK": 5.33}, {"member": "CuAl2(101), ending in Al that lies 0.34 Å above the next layer, of Cu", "r²SCAN": 14.21, "PBEsol": 13.93, "LAK": 14.4}, {"member": "CuAl2(101), ending in Al that lies 1.19 Å above the next layer, of Al", "r²SCAN": 14.38, "PBEsol": 14.02, "LAK": 14.56}, {"member": "CuAl2(100), ending in Al that lies 1.09 Å above the next layer, of Al", "note": "In this cell the flat bare face is unreconstructed, though in a wider one it reconstructs, and its drift_lost in r²SCAN is then 0.47 at the Fermi level.", "r²SCAN": 4.99, "PBEsol": 4.85, "LAK": 4.97}, {"member": "CuAl2(100), ending in Cu", "r²SCAN": 6.43, "PBEsol": 5.96, "LAK": 6.43}, {"member": "CuAl2(001), ending in Al", "r²SCAN": 3.58, "PBEsol": 3.34, "LAK": 3.63}, {"member": "CuAl2(001), ending in Cu", "r²SCAN": 3.83, "PBEsol": 3.95, "LAK": 3.85}, {"member": "CuAl2(211), ending in Cu that lies 0.21 Å above the next layer, of Al", "r²SCAN": 12.55, "PBEsol": 12.02, "LAK": 12.85}], "agreement": {"margin": 0.3, "all methods": {"on_each_member's_sign": {"agree": 9, "disagree": 0}, "on_each_pair's_order": {"agree": 33, "disagree": 0, "too_close_to_tell": 3}}, "PBEsol against r²SCAN": {"on_each_member's_sign": {"agree": 9, "disagree": 0}, "on_each_pair's_order": {"agree": 33, "disagree": 0, "too_close_to_tell": 3}, "mean_difference": -0.284, "mean_absolute_difference_as_percent_of_the_mean_size": 4.1, "mean_absolute_difference_in_changes_between_members_as_percent_of_their_mean_size": 4.3}, "LAK against r²SCAN": {"on_each_member's_sign": {"agree": 9, "disagree": 0}, "on_each_pair's_order": {"agree": 33, "disagree": 0, "too_close_to_tell": 3}, "mean_difference": 0.102, "mean_absolute_difference_as_percent_of_the_mean_size": 1.4, "mean_absolute_difference_in_changes_between_members_as_percent_of_their_mean_size": 2.6}}}]}